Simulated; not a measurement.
{"formula": "YPd2Sn", "space_group": "Fm-3m", "property": "shifts of the vibrations at Γ with pressure", "method": {"name": "harmonic modes at Γ, from force constants by perturbation theory in r²SCAN, in cells with 2% less and more volume, with the shape and atoms relaxed", "program": "The DFT code, with our own scripts for the modes and their slopes", "known_error": "In our only test on a metal, Sb, the slope was nearly twice the measured one, while in 14 insulators without moments, half of 62 measured slopes, all under 10 cm⁻¹ per GPa, were met within 0.4."}, "notes": ["A Grüneisen parameter is −d ln ν/d ln V, and a slope is that times the frequency over the bulk modulus, both at zero pressure and 0 K.", "In our tests, two codes' Grüneisen parameters differed by up to 0.15 for lines above 170 cm⁻¹, and mostly by up to 0.4 for those from 90 to 150, and none under 90 was compared. For a line near 90 cm⁻¹ that pressure softens fast, they were −5.9 and −4.4.", "In our tests on 20 non-magnetic metals in r²SCAN, 1.5 times the k-points along each axis changed the highest line's Grüneisen parameter by 3% or less in 18, and by 10 and 14% in the other two.", "The k-points can move a metal's low modes far: in our tests a denser mesh raised one by half in one metal, and made a large imaginary one real in another.", "The values leave out spin–orbit coupling.", "The remaining notes are on the crystal's structure and ground state.", "A real form can lie above another if it is made at high pressure or temperature. DFT can also misrank two forms, as r²SCAN puts rutile above anatase, and hcp Co above bcc."], "caution": "Some of these results are doubtful; see the notes after them.", "values": {"highest_mode_slope_cm-1_per_GPa": 2.8, "highest_mode_gruneisen_parameter": 1.94, "least_gruneisen_parameter_of_modes_from_50_cm-1": 1.94, "modes": [{"frequency_cm-1": 53, "symmetry": "T2g", "allowed_in": "Raman", "gruneisen_parameter": 8.0, "slope_cm-1_per_GPa": 3.6, "kinetic_energy_and_motion": "Pd 100%"}, {"frequency_cm-1": 118, "symmetry": "T1u", "allowed_in": "infrared", "gruneisen_parameter": 3.1, "slope_cm-1_per_GPa": 3.1, "kinetic_energy_and_motion": "Sn 59%, Pd 40%"}, {"frequency_cm-1": 171, "symmetry": "T1u", "allowed_in": "infrared", "gruneisen_parameter": 1.94, "slope_cm-1_per_GPa": 2.8, "kinetic_energy_and_motion": "Y 78%"}], "bulk_modulus_GPa": 119}, "structure": {"cell": {"a": 6.752}, "sites": [["Y", "4a", 0, 0, 0], ["Pd", "8c", 0.25, 0.25, 0.25], ["Sn", "4b", 0.5, 0.5, 0.5]], "relaxed_in": "r²SCAN", "starting_structure": "a measured one from the Crystallography Open Database"}, "ground_state": {"method": "r²SCAN", "program": "dft", "energy_above_hull_meV_per_atom": 27, "magnetic_order": "none"}, "notes_on_the_results": {"notes": ["If it's really a metal, free electrons largely hide the infrared lines.", "A separate calculation of its harmonic spectrum, by frozen waves, found no imaginary mode at its own wavevectors.", "The remaining notes are on the crystal's structure and ground state.", "The crystal lies 27 meV per atom above another structure of this formula, one built by analogy with a form of YPt₂Sn, in space group P6_3/mmc."]}, "run_times": {"this_property": ["r²SCAN relaxation in a fixed cell, 3 runs (4 atoms, 14×14×14 k-mesh, 1 step): 10 to 11 s each on 4 vCPUs (AMD EPYC), summing to 31 s.", "r²SCAN DFPT Γ-point phonons with their ground state, 3 runs (4 atoms, 14×14×14 k-mesh): 2.1 to 2.2 min each on 16 vCPUs (AMD EPYC), summing to 6.5 min.", "Together these used 1.8 vCPU-hours."]}}